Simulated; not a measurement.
{"material": "amorphous Zr₀.₆Hf₀.₄O₂ on GaAs", "family": "amorphous insulators on silicon, germanium and other cubic channels", "design": {"channel": "GaAs", "host": "Zr", "guest": "Hf", "share": 0.4, "nitrogen": 0}, "what": "one cell of amorphous Zr₀.₆Hf₀.₄O₂", "formula": "Hf13Zr20O66", "method": "Quenched from the melt with the learned potential PET-MAD, which also gave the vibrations, and relaxed with its cell in r²SCAN (our DFT code). The gap with vibrations is from one snapshot, so its difference from the gap at rest is noisy. A gap is at Γ. It passes over one filled level for every 20 anions, and up to as many empty ones that are spread over fewer than ten atoms. The optical permittivity is from r²SCAN in VASP.", "check_against_measurements": {"summary": "This method failed its check, against internal photoemission from one group on 12 channels and photoemission from seven groups on silicon. Between channels, a change in the insulator's conduction edge over the channel's valence edge was 0.68 eV off (root mean square), where 0.5 was allowed and predicting no change gives 0.70. A change of insulator was 0.69 eV off for electrons, against 0.64, and 0.87 for holes, against 0.92. Without silica, both were about twice as far off as predicting no change. Against internal photoemission, the conduction edges of insulators other than silica lay 0.5 eV too low on silicon, on average, and 0.5 eV too high on germanium. Barriers for holes were 0.7 eV too high on average, and Al₂O₃'s and HfO₂'s on silicon 0.9 to 2.3 eV too high. Nine of the alloy channels weren't compared, SiGe among them. The channel's gap, which the barrier for electrons subtracts, is unchecked, as are the density, the permittivity and the bonds.", "properties": {}}, "caveats": ["By our own rule, a cell is partly crystallised if its cations' strongest Bragg peak is over half a perfect crystal's. Glassy ones have 0.15 to 0.4 of it, and some lie between.", "The hybrid's gaps of these glasses can miss those of real films by about 2 eV either way. Silica's is 9.9 eV against a measured 8.9 (Afanas'ev and Stesmans, 2000)."], "quench_ps": 14.1, "partly_crystallised": false, "density_g_cm3": 7.058, "optical_permittivity_zz": 4.584, "gap_ev": {"r2scan": 4.411, "hse06": 5.228, "dielectric_dependent_pbe0": 5.691, "dielectric_dependent_pbe0_with_vibrations": 5.568}, "cations": {"Hf": {"anions_around": 6.846, "median_bond_angstrom": 2.13}, "Zr": {"anions_around": 6.8, "median_bond_angstrom": 2.131}}, "largest_force_left_ev_angstrom": 0.046, "structure_from_learned_potential": {"lattice_angstrom": [[10.738, 0.0, 0.0], [0.0, 10.738, 0.0], [0.0, 0.0, 10.738]], "sites_fractional": [["O", 0.2919, 0.2989, 0.2844], ["Hf", 0.7843, 0.5895, 0.9834], ["Zr", 0.3274, 0.6858, 0.9891], ["O", 0.1474, 0.914, 0.6689], ["O", 0.3155, 0.2777, 0.0322], ["O", 0.1335, 0.5757, 0.3176], ["O", 0.4114, 0.5127, 0.9284], ["Hf", 0.4891, 0.9659, 0.415], ["O", 0.175, 0.7934, 0.0515], ["O", 0.3853, 0.6422, 0.6696], ["Zr", 0.1198, 0.1947, 0.3517], ["O", 0.6966, 0.932, 0.0706], ["O", 0.8463, 0.5736, 0.7986], ["O", 0.6739, 0.8743, 0.3034], ["O", 0.9739, 0.5953, 0.0008], ["Zr", 0.9909, 0.4987, 0.4263], ["O", 0.792, 0.4303, 0.075], ["O", 0.8176, 0.3703, 0.2914], ["Zr", 0.8351, 0.7221, 0.6747], ["O", 0.6035, 0.0373, 0.5528], ["O", 0.5161, 0.1335, 0.0215], ["Zr", 0.9128, 0.2903, 0.1331], ["O", 0.9186, 0.3595, 0.7802], ["O", 0.4049, 0.1894, 0.5748], ["Zr", 0.7842, 0.7299, 0.3758], ["O", 0.035, 0.6937, 0.723], ["O", 0.7193, 0.8055, 0.5439], ["O", 0.9902, 0.1091, 0.213], ["Zr", 0.421, 0.3239, 0.435], ["O", 0.1761, 0.3594, 0.7913], ["Hf", 0.2396, 0.0832, 0.6067], ["Zr", 0.2223, 0.741, 0.6982], ["O", 0.3305, 0.9655, 0.4977], ["O", 0.1409, 0.8207, 0.2892], ["O", 0.5687, 0.0159, 0.8084], ["O", 0.3209, 0.0877, 0.7841], ["O", 0.647, 0.6018, 0.3758], ["Zr", 0.3405, 0.4616, 0.7567], ["O", 0.9515, 0.8613, 0.1379], ["O", 0.4871, 0.8122, 0.9833], ["O", 0.4006, 0.6993, 0.1748], ["Zr", 0.7672, 0.2814, 0.4571], ["Hf", 0.5156, 0.6036, 0.5331], ["O", 0.4727, 0.1494, 0.345], ["O", 0.0927, 0.0446, 0.4679], ["Zr", 0.3934, 0.1379, 0.1737], ["Hf", 0.4122, 0.9702, 0.905], ["O", 0.2045, 0.5667, 0.0911], ["Zr", 0.0362, 0.5225, 0.8084], ["Zr", 0.3012, 0.6837, 0.3439], ["O", 0.2237, 0.0737, 0.2434], ["Zr", 0.2069, 0.391, 0.1353], ["O", 0.0704, 0.3014, 0.0187], ["O", 0.3085, 0.8268, 0.8441], ["Zr", 0.8231, 0.9925, 0.2105], ["O", 0.0701, 0.4736, 0.6009], ["O", 0.2016, 0.7293, 0.5082], ["O", 0.923, 0.9034, 0.6198], ["O", 0.6743, 0.6499, 0.1262], ["O", 0.6612, 0.254, 0.8542], ["Zr", 0.7, 0.0786, 0.9417], ["Hf", 0.666, 0.4706, 0.2372], ["O", 0.6506, 0.2918, 0.6165], ["Zr", 0.7877, 0.9985, 0.5198], ["O", 0.531, 0.3847, 0.1469], ["Hf", 0.5615, 0.8097, 0.1538], ["O", 0.0655, 0.0329, 0.9546], ["Zr", 0.0663, 0.8603, 0.476], ["Hf", 0.0135, 0.2846, 0.6334], ["O", 0.8345, 0.4347, 0.5533], ["Hf", 0.1227, 0.9601, 0.1273], ["Hf", 0.9747, 0.9561, 0.7997], ["Hf", 0.738, 0.42, 0.73], ["O", 0.3881, 0.526, 0.3917], ["O", 0.4527, 0.9516, 0.2216], ["O", 0.0847, 0.1367, 0.7333], ["O", 0.8965, 0.8997, 0.3786], ["Hf", 0.0524, 0.6815, 0.1618], ["O", 0.2133, 0.5982, 0.8361], ["O", 0.9762, 0.2957, 0.4447], ["Zr", 0.1825, 0.1822, 0.9015], ["O", 0.434, 0.3027, 0.8031], ["O", 0.9297, 0.6781, 0.4988], ["O", 0.2851, 0.0378, 0.0257], ["O", 0.6504, 0.4885, 0.8911], ["Hf", 0.5381, 0.1721, 0.7003], ["O", 0.8411, 0.0713, 0.8273], ["O", 0.0576, 0.3553, 0.2461], ["O", 0.5988, 0.3625, 0.3866], ["O", 0.4564, 0.765, 0.4326], ["O", 0.191, 0.2515, 0.524], ["O", 0.7895, 0.1554, 0.0941], ["O", 0.8489, 0.8184, 0.8358], ["Zr", 0.5267, 0.3511, 0.9633], ["O", 0.6646, 0.586, 0.6483], ["O", 0.8997, 0.6177, 0.2682], ["O", 0.8573, 0.1604, 0.5894], ["O", 0.4425, 0.4328, 0.5945], ["O", 0.769, 0.1087, 0.3607]]}, "structure_after_r2scan": {"lattice_angstrom": [[10.753, -0.233, 0.261], [-0.233, 10.612, -0.071], [0.261, -0.071, 10.734]], "sites_fractional": [["O", 0.2916, 0.3015, 0.2828], ["Hf", 0.7907, 0.6186, 0.9684], ["Zr", 0.3256, 0.6897, 0.9839], ["O", 0.1423, 0.9164, 0.672], ["O", 0.3217, 0.2846, 0.0305], ["O", 0.1428, 0.5696, 0.3085], ["O", 0.4124, 0.5216, 0.9273], ["Hf", 0.4839, 0.9718, 0.4124], ["O", 0.1764, 0.7964, 0.0546], ["O", 0.3918, 0.6543, 0.664], ["Zr", 0.1174, 0.1945, 0.3509], ["O", 0.6954, 0.9359, 0.0692], ["O", 0.8546, 0.5616, 0.7864], ["O", 0.6778, 0.8708, 0.2985], ["O", 0.9743, 0.603, 0.993], ["Zr", 0.9906, 0.4943, 0.4276], ["O", 0.7995, 0.4389, 0.0723], ["O", 0.8198, 0.3676, 0.2911], ["Zr", 0.8247, 0.7082, 0.6676], ["O", 0.5969, 0.0318, 0.5538], ["O", 0.5137, 0.1313, 0.0207], ["Zr", 0.9108, 0.3046, 0.1266], ["O", 0.9179, 0.3489, 0.7819], ["O", 0.406, 0.1904, 0.5724], ["Zr", 0.7924, 0.7331, 0.3646], ["O", 0.0361, 0.7094, 0.7383], ["O", 0.7102, 0.7913, 0.5397], ["O", 0.9949, 0.101, 0.2134], ["Zr", 0.4191, 0.3282, 0.4341], ["O", 0.1823, 0.3611, 0.7885], ["Hf", 0.2382, 0.0881, 0.6062], ["Zr", 0.2263, 0.7481, 0.6947], ["O", 0.3203, 0.9616, 0.4948], ["O", 0.1287, 0.8201, 0.2926], ["O", 0.5715, 0.0169, 0.8079], ["O", 0.3289, 0.0893, 0.7819], ["O", 0.6522, 0.602, 0.3724], ["Zr", 0.3468, 0.4681, 0.7544], ["O", 0.942, 0.8509, 0.1436], ["O", 0.4834, 0.8201, 0.9858], ["O", 0.3941, 0.6929, 0.1714], ["Zr", 0.7611, 0.2798, 0.4569], ["Hf", 0.5273, 0.6147, 0.5317], ["O", 0.4698, 0.1551, 0.342], ["O", 0.0866, 0.0496, 0.4783], ["Zr", 0.3916, 0.1436, 0.175], ["Hf", 0.4122, 0.9759, 0.9096], ["O", 0.1935, 0.5642, 0.0744], ["Zr", 0.0397, 0.52, 0.8048], ["Zr", 0.3058, 0.6805, 0.3483], ["O", 0.2247, 0.0676, 0.2522], ["Zr", 0.2117, 0.3963, 0.1376], ["O", 0.0779, 0.3012, 0.018], ["O", 0.3104, 0.8312, 0.8426], ["Zr", 0.8225, 0.9946, 0.2089], ["O", 0.0656, 0.4747, 0.6045], ["O", 0.1962, 0.7273, 0.5079], ["O", 0.9093, 0.8957, 0.6315], ["O", 0.6795, 0.6546, 0.1265], ["O", 0.6624, 0.2568, 0.8544], ["Zr", 0.7019, 0.0823, 0.941], ["Hf", 0.6752, 0.4701, 0.2312], ["O", 0.6451, 0.2916, 0.6166], ["Zr", 0.7825, 0.994, 0.5281], ["O", 0.5341, 0.3816, 0.1488], ["Hf", 0.5602, 0.8097, 0.1532], ["O", 0.0665, 0.0207, 0.9516], ["Zr", 0.0639, 0.8597, 0.4791], ["Hf", 0.0119, 0.2749, 0.6351], ["O", 0.8318, 0.4377, 0.5507], ["Hf", 0.1191, 0.9617, 0.1323], ["Hf", 0.9763, 0.9245, 0.8089], ["Hf", 0.7384, 0.4117, 0.7357], ["O", 0.392, 0.5291, 0.3948], ["O", 0.4546, 0.9525, 0.2222], ["O", 0.0882, 0.1376, 0.7364], ["O", 0.8954, 0.9051, 0.3875], ["Hf", 0.0557, 0.6768, 0.1608], ["O", 0.2163, 0.6021, 0.8273], ["O", 0.9747, 0.2926, 0.4479], ["Zr", 0.1821, 0.182, 0.9012], ["O", 0.4402, 0.3118, 0.8007], ["O", 0.9312, 0.6803, 0.4975], ["O", 0.2784, 0.0454, 0.0283], ["O", 0.6547, 0.496, 0.8964], ["Hf", 0.529, 0.1685, 0.7018], ["O", 0.8452, 0.0433, 0.8346], ["O", 0.0567, 0.3531, 0.245], ["O", 0.6018, 0.3629, 0.3863], ["O", 0.4624, 0.7715, 0.425], ["O", 0.1957, 0.2566, 0.5196], ["O", 0.7969, 0.1571, 0.0929], ["O", 0.8284, 0.785, 0.8546], ["Zr", 0.5235, 0.3599, 0.9635], ["O", 0.6638, 0.5822, 0.6564], ["O", 0.9046, 0.6062, 0.2724], ["O", 0.848, 0.1595, 0.5973], ["O", 0.4492, 0.4399, 0.5914], ["O", 0.7663, 0.1048, 0.3662]]}, "run_times": ["r²SCAN and HSE06 on the channel's crystal in our DFT code (8 atoms): 46 s on 16 vCPUs (Intel Xeon).", "melt, quench and vibrations of the glass with PET-MAD, 6 runs (99 atoms): 1,718 to 1,877 s each on 4 vCPUs (AMD EPYC).", "r²SCAN relaxation of the glass in our DFT code, 6 runs (99 atoms): 141 to 843 s each on 16 vCPUs (AMD EPYC, Intel Xeon).", "levels of the glass in our DFT code, once with HSE06 and twice with dielectric-dependent PBE0, 6 runs (99 atoms): 269 to 452 s each on 16 vCPUs (AMD EPYC).", "melt and quench of the insulator on the channel with PET-MAD, 10 runs (226 atoms): 507 to 1,978 s each on 16 vCPUs (AMD EPYC, Intel Xeon).", "r²SCAN relaxation of the stack in our DFT code, 10 runs (226 atoms): 268 to 491 s each on 16 vCPUs (AMD EPYC, Intel Xeon)."]}